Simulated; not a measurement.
{"series": "A free film of a compound in the phase wurtzite (P6₃mc) with (0001) faces, 4 layers of cations thick, in a 2×2 cell, at its crystal's own lattice, with 3 × (OH⁻ added on the polarisation's positive face and H⁺ added on its negative one) in the cell", "what_changes": "the compound", "about": "These values are gathered from the members' own records, and the series may have further members that aren't given here. A pair of members is compared in the methods that have both. The methods disagree on it if two put it in opposite orders, each by more than any stated margin, and it's otherwise too close to tell if one is within that margin. Signs are counted likewise. A percentage is null where the mean size is within the margin. Agreement between methods doesn't show that they're right.", "quantities": [{"quantity": "the mean surface energy of its two faces, against free H2O at 0 K, in J/m²", "methods_and_checks": ["Single points, in VASP unless another code is named, on r²SCAN+rVV10 structures that the learned potential PET-MAD searched, at 0 K with static nuclei. One-shot HSE06 is HSE06's energy and levels on r²SCAN+rVV10's orbitals, without self-consistency. It hasn't been checked against measurements. A search with twice the effort, from another seed, found a lower form, by over 0.02 J/m², in 3 of 34 films with an ending or moved ions that keep their phase. The largest gain was 0.09 J/m², or 8% of their mean surface energy. The records give the forms so found, but a film with no such start may have missed as much."], "members": [{"member": "AlN", "r²SCAN+rVV10": -0.073, "r²SCAN": -0.176, "PBEsol": -0.138, "LDA": -0.267, "one-shot HSE06": -0.057, "HSE06": -0.062}, {"member": "GaN", "r²SCAN+rVV10": 0.314, "r²SCAN": 0.186, "PBEsol": 0.239, "LDA": 0.16, "one-shot HSE06": 0.289}], "agreement": {"margin": 0.02, "all methods": {"on_each_member's_sign": {"agree": 2, "disagree": 0}, "on_each_pair's_order": {"agree": 1, "disagree": 0}}, "r²SCAN against r²SCAN+rVV10": {"on_each_member's_sign": {"agree": 2, "disagree": 0}, "on_each_pair's_order": {"agree": 1, "disagree": 0}, "mean_difference": -0.115, "mean_absolute_difference_as_percent_of_the_mean_size": 59.7, "mean_absolute_difference_in_changes_between_members_as_percent_of_their_mean_size": 6.5}, "PBEsol against r²SCAN+rVV10": {"on_each_member's_sign": {"agree": 2, "disagree": 0}, "on_each_pair's_order": {"agree": 1, "disagree": 0}, "mean_difference": -0.07, "mean_absolute_difference_as_percent_of_the_mean_size": 36.2, "mean_absolute_difference_in_changes_between_members_as_percent_of_their_mean_size": 2.6}, "LDA against r²SCAN+rVV10": {"on_each_member's_sign": {"agree": 2, "disagree": 0}, "on_each_pair's_order": {"agree": 1, "disagree": 0}, "mean_difference": -0.174, "mean_absolute_difference_as_percent_of_the_mean_size": 89.9, "mean_absolute_difference_in_changes_between_members_as_percent_of_their_mean_size": 10.3}, "one-shot HSE06 against r²SCAN+rVV10": {"on_each_member's_sign": {"agree": 2, "disagree": 0}, "on_each_pair's_order": {"agree": 1, "disagree": 0}, "mean_difference": -0.0045, "mean_absolute_difference_as_percent_of_the_mean_size": 10.6, "mean_absolute_difference_in_changes_between_members_as_percent_of_their_mean_size": 10.6}}}, {"quantity": "the film's energy over the compound's usual crystal, against free H2O at 0 K, in meV per cation", "methods_and_checks": ["Single points, in VASP unless another code is named, on r²SCAN+rVV10 structures that the learned potential PET-MAD searched, at 0 K with static nuclei. One-shot HSE06 is HSE06's energy and levels on r²SCAN+rVV10's orbitals, without self-consistency. It hasn't been checked against measurements. A search with twice the effort, from another seed, found a lower form, by over 0.02 J/m², in 3 of 34 films with an ending or moved ions that keep their phase. The largest gain was 0.09 J/m², or 8% of their mean surface energy. The records give the forms so found, but a film with no such start may have missed as much."], "members": [{"member": "AlN", "r²SCAN+rVV10": -19.0, "r²SCAN": -45.9, "PBEsol": -35.8, "LDA": -69.5, "one-shot HSE06": -14.9, "HSE06": -16.1}, {"member": "GaN", "r²SCAN+rVV10": 86.0, "r²SCAN": 51.0, "PBEsol": 65.6, "LDA": 44.0, "one-shot HSE06": 79.2}], "agreement": {"margin": 3.0, "all methods": {"on_each_member's_sign": {"agree": 2, "disagree": 0}, "on_each_pair's_order": {"agree": 1, "disagree": 0}}, "r²SCAN against r²SCAN+rVV10": {"on_each_member's_sign": {"agree": 2, "disagree": 0}, "on_each_pair's_order": {"agree": 1, "disagree": 0}, "mean_difference": -30.9, "mean_absolute_difference_as_percent_of_the_mean_size": 59.0, "mean_absolute_difference_in_changes_between_members_as_percent_of_their_mean_size": 7.7}, "PBEsol against r²SCAN+rVV10": {"on_each_member's_sign": {"agree": 2, "disagree": 0}, "on_each_pair's_order": {"agree": 1, "disagree": 0}, "mean_difference": -18.6, "mean_absolute_difference_as_percent_of_the_mean_size": 35.4, "mean_absolute_difference_in_changes_between_members_as_percent_of_their_mean_size": 3.4}, "LDA against r²SCAN+rVV10": {"on_each_member's_sign": {"agree": 2, "disagree": 0}, "on_each_pair's_order": {"agree": 1, "disagree": 0}, "mean_difference": -46.2, "mean_absolute_difference_as_percent_of_the_mean_size": 88.1, "mean_absolute_difference_in_changes_between_members_as_percent_of_their_mean_size": 8.1}, "one-shot HSE06 against r²SCAN+rVV10": {"on_each_member's_sign": {"agree": 2, "disagree": 0}, "on_each_pair's_order": {"agree": 1, "disagree": 0}, "mean_difference": -1.35, "mean_absolute_difference_as_percent_of_the_mean_size": 10.4, "mean_absolute_difference_in_changes_between_members_as_percent_of_their_mean_size": 10.4}}}, {"quantity": "the film's gap, in eV", "methods_and_checks": ["Single points, in VASP unless another code is named, on r²SCAN+rVV10 structures that the learned potential PET-MAD searched, at 0 K with static nuclei. One-shot HSE06 is HSE06's energy and levels on r²SCAN+rVV10's orbitals, without self-consistency. The crystals' ionisation energies in HSE06, one-shot or self-consistent, against 9 from photoemission on oxides and GaN: 7% off on average (our mark is 10%), and 3 are too large in size; the changes between them are 71% off (mark 50%), and 24 of 27 go the right way. This missed our marks. A search with twice the effort, from another seed, found a lower form, by over 0.02 J/m², in 3 of 34 films with an ending or moved ions that keep their phase. The largest gain was 0.09 J/m², or 8% of their mean surface energy. The records give the forms so found, but a film with no such start may have missed as much. With hydrogen on the faces, the levels depend on which of several nearly tied arrangements is lowest. In 33 of our first 94 watered films with several forms, those within 0.1 eV of each other differed by over 0.5 eV in the vacuum's step, and by up to 1.9 eV, or 30% of an ionisation energy. One-shot gaps are wider than self-consistent ones by 10% in TiO2, 32% in CeO2, and within 5% of them in our other compounds that had both."], "members": [{"member": "AlN", "r²SCAN+rVV10": 2.8, "one-shot HSE06": 3.41, "HSE06": 3.35}, {"member": "GaN", "r²SCAN+rVV10": 2.3, "one-shot HSE06": 3.15}], "agreement": {"margin": 0.05, "all methods": {"on_each_member's_sign": {"agree": 2, "disagree": 0}, "on_each_pair's_order": {"agree": 1, "disagree": 0}}, "one-shot HSE06 against r²SCAN+rVV10": {"on_each_member's_sign": {"agree": 2, "disagree": 0}, "on_each_pair's_order": {"agree": 1, "disagree": 0}, "mean_difference": 0.73, "mean_absolute_difference_as_percent_of_the_mean_size": 28.6, "mean_absolute_difference_in_changes_between_members_as_percent_of_their_mean_size": 48.0}}}, {"quantity": "the crystal's ionisation energy through the film's faces, as their mean, in eV", "methods_and_checks": ["Single points, in VASP unless another code is named, on r²SCAN+rVV10 structures that the learned potential PET-MAD searched, at 0 K with static nuclei. One-shot HSE06 is HSE06's energy and levels on r²SCAN+rVV10's orbitals, without self-consistency. The crystals' ionisation energies in HSE06, one-shot or self-consistent, against 9 from photoemission on oxides and GaN: 7% off on average (our mark is 10%), and 3 are too large in size; the changes between them are 71% off (mark 50%), and 24 of 27 go the right way. This missed our marks. A search with twice the effort, from another seed, found a lower form, by over 0.02 J/m², in 3 of 34 films with an ending or moved ions that keep their phase. The largest gain was 0.09 J/m², or 8% of their mean surface energy. The records give the forms so found, but a film with no such start may have missed as much. With hydrogen on the faces, the levels depend on which of several nearly tied arrangements is lowest. In 33 of our first 94 watered films with several forms, those within 0.1 eV of each other differed by over 0.5 eV in the vacuum's step, and by up to 1.9 eV, or 30% of an ionisation energy. One-shot gaps are wider than self-consistent ones by 10% in TiO2, 32% in CeO2, and within 5% of them in our other compounds that had both."], "members": [{"member": "AlN", "r²SCAN+rVV10": 5.12, "one-shot HSE06": 5.68, "HSE06": 5.58}, {"member": "GaN", "r²SCAN+rVV10": 4.68, "one-shot HSE06": 5.22}], "agreement": {"margin": 0.05, "all methods": {"on_each_member's_sign": {"agree": 2, "disagree": 0}, "on_each_pair's_order": {"agree": 1, "disagree": 0}}, "one-shot HSE06 against r²SCAN+rVV10": {"on_each_member's_sign": {"agree": 2, "disagree": 0}, "on_each_pair's_order": {"agree": 1, "disagree": 0}, "mean_difference": 0.55, "mean_absolute_difference_as_percent_of_the_mean_size": 11.2, "mean_absolute_difference_in_changes_between_members_as_percent_of_their_mean_size": 4.5}}}, {"quantity": "the mean surface stress, in N/m", "methods_and_checks": ["Single points, in VASP unless another code is named, on r²SCAN+rVV10 structures that the learned potential PET-MAD searched, at 0 K with static nuclei. One-shot HSE06 is HSE06's energy and levels on r²SCAN+rVV10's orbitals, without self-consistency. It hasn't been checked against measurements. A search with twice the effort, from another seed, found a lower form, by over 0.02 J/m², in 3 of 34 films with an ending or moved ions that keep their phase. The largest gain was 0.09 J/m², or 8% of their mean surface energy. The records give the forms so found, but a film with no such start may have missed as much."], "members": [{"member": "AlN", "r²SCAN+rVV10": 2.85}, {"member": "GaN", "r²SCAN+rVV10": 1.6}]}, {"quantity": "the vacuum's level beside the polarisation's negative face, over that beside its positive one, in eV", "methods_and_checks": ["Single points, in VASP unless another code is named, on r²SCAN+rVV10 structures that the learned potential PET-MAD searched, at 0 K with static nuclei. One-shot HSE06 is HSE06's energy and levels on r²SCAN+rVV10's orbitals, without self-consistency. It hasn't been checked against measurements. A search with twice the effort, from another seed, found a lower form, by over 0.02 J/m², in 3 of 34 films with an ending or moved ions that keep their phase. The largest gain was 0.09 J/m², or 8% of their mean surface energy. The records give the forms so found, but a film with no such start may have missed as much. With hydrogen on the faces, the levels depend on which of several nearly tied arrangements is lowest. In 33 of our first 94 watered films with several forms, those within 0.1 eV of each other differed by over 0.5 eV in the vacuum's step, and by up to 1.9 eV, or 30% of an ionisation energy."], "members": [{"member": "AlN", "r²SCAN+rVV10": -1.23, "r²SCAN": -1.24, "PBEsol": -1.17, "LDA": -1.15}, {"member": "GaN", "r²SCAN+rVV10": -0.69, "r²SCAN": -0.7, "PBEsol": -0.69, "LDA": -0.69}], "agreement": {"margin": 0.05, "all methods": {"on_each_member's_sign": {"agree": 2, "disagree": 0}, "on_each_pair's_order": {"agree": 1, "disagree": 0}}, "r²SCAN against r²SCAN+rVV10": {"on_each_member's_sign": {"agree": 2, "disagree": 0}, "on_each_pair's_order": {"agree": 1, "disagree": 0}, "mean_difference": -0.01, "mean_absolute_difference_as_percent_of_the_mean_size": 1.0, "mean_absolute_difference_in_changes_between_members_as_percent_of_their_mean_size": 0.0}, "PBEsol against r²SCAN+rVV10": {"on_each_member's_sign": {"agree": 2, "disagree": 0}, "on_each_pair's_order": {"agree": 1, "disagree": 0}, "mean_difference": 0.03, "mean_absolute_difference_as_percent_of_the_mean_size": 3.1, "mean_absolute_difference_in_changes_between_members_as_percent_of_their_mean_size": 11.1}, "LDA against r²SCAN+rVV10": {"on_each_member's_sign": {"agree": 2, "disagree": 0}, "on_each_pair's_order": {"agree": 1, "disagree": 0}, "mean_difference": 0.04, "mean_absolute_difference_as_percent_of_the_mean_size": 4.2, "mean_absolute_difference_in_changes_between_members_as_percent_of_their_mean_size": 14.8}}}, {"quantity": "the polar shift in the film's middle, as a percentage of the crystal's", "methods_and_checks": ["Single points, in VASP unless another code is named, on r²SCAN+rVV10 structures that the learned potential PET-MAD searched, at 0 K with static nuclei. One-shot HSE06 is HSE06's energy and levels on r²SCAN+rVV10's orbitals, without self-consistency. It hasn't been checked against measurements. A search with twice the effort, from another seed, found a lower form, by over 0.02 J/m², in 3 of 34 films with an ending or moved ions that keep their phase. The largest gain was 0.09 J/m², or 8% of their mean surface energy. The records give the forms so found, but a film with no such start may have missed as much. With hydrogen on the faces, the levels depend on which of several nearly tied arrangements is lowest. In 33 of our first 94 watered films with several forms, those within 0.1 eV of each other differed by over 0.5 eV in the vacuum's step, and by up to 1.9 eV, or 30% of an ionisation energy."], "members": [{"member": "AlN", "r²SCAN+rVV10": 105.0}, {"member": "GaN", "r²SCAN+rVV10": 101.0}]}]}